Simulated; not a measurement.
{"film": "Al3Sc", "face": "Al₃Sc(111)", "precursor": "ScBr3", "co_reactants": ["Al(C2H5)3"], "about": "A calculated cycle of thermal atomic layer deposition (ALD), in growth on one face of the film itself, so it says nothing of nucleation on another material. Its values are calculated, and use a measurement only where they say so. The precursor and the process may never have been tried, and volatility wasn't calculated. * marks an adsorbed species, (g) a gas and (s) a solid. Formulas show which atoms are joined, and no multiple bonds.", "caveat": "In rev-vdW-DF2's tests of this slab with Cl, CO and an adatom, a finer k-mesh than the energies' moved an energy of adsorption by up to 0.03 eV (2.3%), a wider cell (where the site was the same) by 0.04 eV (2.8%), and more held layers by 0.11 eV (7.6%), where the percentages are of those energies' mean size.", "series": ["Thermal ALD on Al₃Sc(111) with Al(C2H5)3, in which the metal's precursor changes", "Thermal ALD on Al₃Sc(111) from ScBr3, in which the co-reactant changes", "Thermal ALD from ScBr3 and Al(C2H5)3, in which the film or its face changes"], "conditions": "ScBr3 at 10 Pa for 2 s, then Al(C2H5)3 at 100 Pa for 10 s, each followed by 5 s in vacuum. Single ScBr3 units are in equilibrium with larger molecules, which are taken to land as such units with no barrier. Single Al(C2H5)3 units are in equilibrium with larger molecules, which are taken to land as such units with no barrier.", "method": {"slab": "The slab was cut from the crystal at rev-vdW-DF2's lattice (a = 4.094 Å), and is 7.3 Å thick, with its lowest 50% of atoms held and Al and Sc outermost. In rev-vdW-DF2 it had the lowest surface energy of 9 endings of 5 low-index faces that aren't polar, each in its smallest cell, at chemical potentials midway between those of the film's equilibria with its two neighbouring solids.", "dft": "Plane-wave PAW DFT in our DFT code. Each adsorbed fragment and each step was calculated alone on a slab about 11 to 14 Å wide. Learned potentials proposed poses and paths, and rev-vdW-DF2 gave the structures and the adsorbates' harmonic vibrations. r²SCAN+rVV10, optB88-vdW and RPBE are single points on those. optB88-vdW is close kin to rev-vdW-DF2, so their agreement shows little. RPBE has no dispersion, and can leave a molecule unbound on those structures, which acts as a false barrier to its landing, so its kinetics means little for bulky precursors.", "network": "The steps were listed by rule: the loss of each ligand, the scissions of small fragments, chosen transfers of H and of ligands, and the ways to volatile products. A step outside that list may be faster. A metal complex or silane that any of our cycles doses is taken only in the pose in which it lands, even where a step makes it on the face. Some have a form that is lower by 0.2 to about 2 eV, so such a step can be far too slow. No step here joins C* to C2*, which can matter. The co-reactant by itself runs on all this cycle's steps, which depend on the precursor's ligands, so its own deposit, and whether growth counts as self-limited, can differ greatly between cycles on one face.", "rates": "Harmonic transition-state theory, on the adsorbates' own modes less a saddle's lowest, with those under 50 cm⁻¹ raised to that, and ideal gases with their full entropy. There's no tunnelling, and equivalent paths count once. Diffusion and a molecule's landing in its adsorbed state are assumed to have no barrier. An atom joins or leaves a solid, with no barrier, as a bare adatom. On a flat face a lone one usually lies well above the solid, so the last ligand may leave more easily at a real step or island. A metal atom can also do so with one of the face's O, as at a kink, and in a further run with one halogen. Either can give etching, which may or may not be real. Where DFT's layers of a compound film's own elements, or of Al or Zn, gather into islands, atoms also pass straight between those and the solids, which can speed etching as well as growth, though a step's values are a lone adatom's. Other atoms first have to leave theirs.", "simulation": "Our own mean-field rate equations, with 15 sites a nm² and nothing fitted to measurements, ran from the clean face for up to 100 cycles. Residues can go on building up for thousands, so even a growth that isn't marked as still changing may later fall, or stop. By-products never return, one with a metal, Si or B but no C or H leaves no faster than its vapour pressure in that functional allows (where it isn't also a reactant, and the calculated solids and 100 Pa of O2 can make it up; RPBE's is often many powers of ten above the others', and can give false etching), and the face keeps its structure. In a cycle, residues stay on top and block the face, and a solid that their chemical potentials favour is only noted. The precursor was also run by itself, on the steps that all its cycles on this face share, and once more with its metal's carbides, nitrides, oxides and phosphides free to grow and one atomic layer of the film within reach. Any carbon of its own can also become graphite, with no barrier, in a third such run, and in no other. In those three its own O, and its N except on a nitride, are crowded as its other fragments are. No other solid has a surface of its own, so the model can miss the growth of an oxide that ends a real window. The cycles ended sooner only where they repeated exactly, or were very slow to integrate. Any others are marked as still changing if their deposit varied by over 5% plus 0.005 atoms a nm² in the last 30, unless they swing. A swing's mean can depend on the time steps. The metal and each calculated compound of the film's two elements can grow, with no barrier to nucleation or to mixing, though a bare metal atom reaches a compound only through its pure solid, and one atomic layer of the earlier film can react in each cycle, or in the whole of a reactant's run by itself. Many windows rest on that depth. Bare foreign adatoms that are under 1e-20 a site name no solid, unless the face also holds islands of them, or bare carbon chains.", "crowding": "A fragment's binding weakens as in DFT's layers of it, or of one with the same two or more atoms other than H, and steeply beyond the densest, which a small cell can make too sharp for a large ligand. Any other, and NH3, is raised by the layer's spreading pressure times its van der Waals footprint, and if it's volatile by at most its binding. Any attraction in DFT's layers is left out, unless single atoms gather into islands. A gas with a calculated vapour pressure counts as volatile above 1e-4 Pa, a sharp switch that can itself start or stop the growth. Only this cycle's own layers lend their curves, so another cycle on this face may crowd the same fragment differently. A molecule that may lie on top of the layer takes almost no room, so one that evaporates slowly can pile up past a layer. A metal complex's saddle is raised as its reactants are, and any other by the mean of its two sides. There are no hydrogen bonds between unlike species, so NH3 and H2O are hindered too much. In 5678 of our rev-vdW-DF2 calculations of a fragment or a saddle in a layer of another, made after this rule was chosen, the mean rise was 0.52 eV, and 0.80 eV by this rule, whose mean error was 0.50 eV (77% of the rises' mean size). 40% of those layers were of O, CO, Cl or F, and 75% on pure metals. A full layer can jam, since a step's products need their whole size in it, which can give a false lack of growth. Growth can be very sensitive to those sizes: making one residue 7% smaller cut one cycle's a hundredfold, and giving fragments that differ only in H their own sizes, in place of one, moved some onsets by over 200 K, in several functionals alike. The model also assumes that H crowds only H, that bare metal atoms crowd only each other, that a co-reactant's own O, N, halogen, Si, B, Al or Zn species crowd only each other (but for O beside a halide or oxide precursor), and that all the rest crowd each other. In DFT's layers those groups do crowd each other. The assumption stands in for a real layer's defects and for reactions on top of it, so the groups' amounts can add up to more than a real face holds. One further run has a single group."}, "checks_against_measurements": ["This model missed our pass mark against published processes (70% of each outcome right, and temperatures within 50 K, better than guessing their median and 75% in order). So did an earlier version, whose cases guided its changes. It ran at its own doses, on flat faces, and is fitted to no case, but wasn't built blind to any. Growth counted, self-limited or not, at any temperature that the paper tried, unless one foreign solid stayed favoured. The figures are rev-vdW-DF2's. Its new cases are too few for a pass. Of 6 processes that grew the metal, it grew it in 3, but all of those are just old cases with one more dose. In 6 that grew an oxide or a nitride, it grew no metal, but nothing else either. For 7 precursors, its temperatures of decomposition were a mean 219 K from the published ones (42% of the absolute temperature; +162 K with its sign), or 120 K (23%; +40 K) if their carbon can become graphite, against 85 K for guessing their median. Many of the published ones are only upper bounds, and one is disputed. On the old cases, which are no test of the changes, it grew the metal in 19 of the 24 that did (RPBE in 4, and rev-vdW-DF2 in 2 if every adsorbate crowds every other), and wrongly in 3 of the 11 that didn't. It was off by 78 K (16%; +58 K) in 18 lowest reported temperatures of growth, against 47 K for guessing, and by 267 K (50%; +255 K) in 8 of decomposition, or 126 K (24%; +37 K) with graphite, against 86 K. Temperatures outside 50 to 650 °C count as those ends, and without graphite 9 of the 15 precursors didn't decompose below 650 °C. Most of the processes that grew the metal burn the ligands of Ru, Rh or Ir, and none confirms the model's growth from a chloride, or of a silicide or an aluminide.", "Against the tabulated enthalpies of 26 whole reactions of 12 precursors (halides, carbonyls and RuO₄), for each molecule of precursor, the mean absolute error was 1.57 eV (47% of the mean size) in rev-vdW-DF2, 1.59 (47%) in r²SCAN+rVV10, 1.94 (57%) in optB88-vdW and 1.76 (52%) in RPBE. Every one was too far uphill in every method, so the methods' spread doesn't show this error. VASP repeated three of them in all but RPBE, and was a further 0.05 to 0.36 eV uphill (2% to 13% of the error). In rev-vdW-DF2, 93 differences between them of over 0.3 eV (5.1 on average) were 15% off, and 95% had the right sign. So rev-vdW-DF2 missed our pass mark (0.5 eV and 15%). For 3 that burn two precursors' ligands, the mean absolute error was 5.53 eV (8.9% of the mean size) in rev-vdW-DF2, 4.46 (7.1%) in r²SCAN+rVV10, 5.67 (9.1%) in optB88-vdW and 4.88 (7.8%) in RPBE. So rev-vdW-DF2 missed our pass mark (the same).", "Against 15 barriers of small molecules on Ru, Rh, Ir and NiAl, derived from measurements (three are those of functionals that match molecular beams, one of them RPBE), the mean absolute error was 0.41 eV (46% of the mean size) in rev-vdW-DF2, 0.50 (55%) in r²SCAN+rVV10, 0.35 (39%) in optB88-vdW and 0.16 (18%) in RPBE. On average rev-vdW-DF2 put the 7 from the gas 0.56 eV (77%) too low, the 5 splittings on the surface 0.29 eV (31%) too low and the 3 recombinations 0.28 eV (22%) too high. In rev-vdW-DF2, 29 differences between them of over 0.2 eV (0.87 on average) were 58% off, and 86% had the right sign. So rev-vdW-DF2 missed our pass mark (0.2 eV and 25%, with differences under 50% off and 85% right in sign). RPBE met it. Trends between faces are barely tested. No measured case had a halogen, a precursor or a large ligand, or was on Mo or a silicide.", "Against 9 binding energies of H, O and small molecules on Ru, Rh and Ir, derived from measurements, the mean absolute error was 0.33 eV (29% of the mean size) in rev-vdW-DF2, 0.49 (43%) in r²SCAN+rVV10, 0.33 (29%) in optB88-vdW and 0.29 (25%) in RPBE. In rev-vdW-DF2, all of them were too strong. RPBE's error is mostly that of NH₃ and two alkanes, which it binds too weakly or not at all. In rev-vdW-DF2, 7 differences between them of over 0.2 eV (0.61 on average) were 25% off, and 100% had the right sign. So rev-vdW-DF2 missed our pass mark (0.2 eV and 25%, with differences under 50% off and 85% right in sign). Trends between faces are barely tested. No measured case had a halogen, a precursor or a large ligand, or was on Mo or a compound."], "this_network": {"fragments": 38, "steps": {"with a saddle": 53, "with no saddle on their lowest proposed path": 5, "with an estimated top": 1, "dropped, since a fragment of theirs falls apart by itself": 1}, "layers": 10}, "how_steps_are_given": "Each functional's list is the reaction energy and the barrier (electronic, in eV), and log10 of the rate constant per second at 200, 300 and 400 °C. All are for the bare face, and count from reactants that lie apart, so crowding changes them. A rate is the constant times each reactant's coverage, and a landing's is for one site at its dose's pressure. The bonds and the prefactor are rev-vdW-DF2's, and the prefactor goes with the electronic barrier at 300 °C. The lists of fastest steps rank only scissions, chosen transfers and desorption, and not additions or most other reverse steps, which may be faster.", "cycle": {"simulation": "rev-vdW-DF2's at 175 °C", "outcome": "the cycles deposit an excess of the co-reactant's metal, off the film's composition, with solid C favoured", "its last cycle's balance for each Sc atom, to two figures, without traces but with side reactions, which an endless supply of gas can make huge": "1100 Al(C2H5)3(g) + 0.52 [ScBr3]2(g) → Al3Sc(s) + 1100 Al(s) + 3 Al(C2H5)2Br(g) + 3000 C2H4(g) + 130 C2H6(g) + 1500 H2(g)", "route": "One closed route along that cycle's net flows, for one unit of Al3Sc. Others run beside it, so its net reaction needn't be the balance.", "net": {"reaction": "6 Al(C2H5)3(g) + 1/2 [ScBr3]2(g) → Al3Sc(s) + 3 Al(C2H5)2Br(g) + 6 C2H4(g) + 6 C2H6(g)", "electronic energy, and free energy at 200, 300 and 400 °C with each gas at 1 bar, in eV": {"rev-vdW-DF2": [0.58, -4.57, -5.58, -6.56], "r²SCAN+rVV10": [0.92, -4.23, -5.24, -6.22], "optB88-vdW": [1.12, -4.02, -5.03, -6.01], "RPBE": [-0.42, -5.57, -6.58, -7.56]}, "agreement": "The functionals agree on the sign at 300 °C, where they differ by up to 1.55 eV, or 28% of its mean size.", "by_other_methods": {"about": "Enthalpy at 298 K, partly from measurement. The gases and the solid's free atoms are in each method, in Gaussians, with rev-vdW-DF2's vibrations. The atoms condense by their elements' measured enthalpies of sublimation (CRC Handbook, 2000), and a compound forms from its elements in rev-vdW-DF2. It has no spin–orbit coupling, whose lowering of a heavy atom would put deposition further downhill. No rate or simulation uses it. Against the tabulated enthalpies of 12 reductions of gaseous halides and oxides by H₂, the mean absolute error was 0.46 eV (20% of the mean size) in ωB97M-V, 0.55 (23%) in ωB97M(2) and 0.35 (15%) in CCSD(T). So ωB97M-V missed our pass mark (0.5 eV and 15%). On the 26 reactions by which the slabs' methods were checked, the mean absolute error was 0.72 eV (21% of the mean size) in ωB97M-V, 0.85 (25%) in ωB97M(2) and 0.32 (9.4%) in CCSD(T). On the 3 that burn ligands, the mean absolute error was 1.68 eV (2.7% of the mean size) in ωB97M-V, 1.68 (2.7%) in ωB97M(2) and 0.32 (2.1%) in CCSD(T) (on the 1 that gave a value). No scored case had Rh or Ir.", "enthalpy_at_25_°C_eV": {"CCSD(T)": 0.33, "ωB97M-V": 0.66, "ωB97M(2)": 0.63}}}, "doses": [{"dose": "ScBr3", "sum": "1/2 [ScBr3]2(g) → ScBr3*", "steps": [{"step": "[ScBr3]2(g) → 2 ScBr3*", "times": "1/2", "rev-vdW-DF2": [-4.5, 0.0, 3.5, 3.5, 3.3], "r²SCAN+rVV10": [-4.66, 0.0, 3.5, 3.5, 3.4], "optB88-vdW": [-4.59, 0.0, 3.5, 3.5, 3.4], "RPBE": [-2.47, 0.0, 3.5, 2.8, 1.2]}]}, {"dose": "Al(C2H5)3", "sum": "6 Al(C2H5)3(g) + ScBr3* → Al3Sc(s) + 3 Al(C2H5)2Br(g) + 6 C2H4(g) + 6 C2H6(g)", "steps": [{"step": "Al(C2H5)3(g) → Al(C2H5)3*", "times": "6", "rev-vdW-DF2": [-1.43, 0.0, 4.9, 4.8, 4.8], "r²SCAN+rVV10": [-1.47, 0.0, 4.9, 4.8, 4.8], "optB88-vdW": [0.0, 4.9, 4.8, 4.8], "RPBE": [-0.05, 0.0, -0.3, -0.2, -0.2]}, {"step": "Al(C2H5)3* → Al(C2H5)2* + C2H5*", "times": "6", "rev-vdW-DF2": [-0.34, 0.18, 10.1, 10.4, 10.7], "r²SCAN+rVV10": [-0.45, 0.13, 10.6, 10.9, 11.0], "optB88-vdW": [-0.25, 0.21, 9.7, 10.1, 10.4], "RPBE": [-0.36, 0.24, 9.4, 9.9, 10.2], "bonds_at_the_saddle": "Al–C 2.63 Å", "log10_prefactor": 12.0}, {"step": "Al(C2H5)2* → Al(C2H5)* + C2H5*", "times": "3", "rev-vdW-DF2": [0.02, 0.78, 3.9, 5.3, 6.3], "r²SCAN+rVV10": [-0.1, 0.72, 4.6, 5.9, 6.8], "optB88-vdW": [0.07, 0.83, 3.4, 4.9, 6.0], "RPBE": [0.06, 0.93, 2.4, 4.1, 5.2], "bonds_at_the_saddle": "Al–C 2.52 Å", "log10_prefactor": 12.2}, {"step": "ScBr3* → ScBr2* + Br*", "rev-vdW-DF2": [0.66, 4.1, 5.6, 6.6], "r²SCAN+rVV10": [0.68, 0.87, 3.3, 4.9, 6.0], "optB88-vdW": [0.7, 0.81, 3.9, 5.4, 6.5], "RPBE": [0.65, 0.76, 4.5, 5.9, 6.9], "bonds_at_the_saddle": "Sc–Br 4.55 Å", "log10_prefactor": 12.5}, {"step": "Al(C2H5)* → Al* + C2H5*", "times": "3", "rev-vdW-DF2": [0.2, 1.14, 1.5, 3.5, 4.9], "r²SCAN+rVV10": [0.19, 1.31, -0.3, 2.0, 3.7], "optB88-vdW": [0.25, 1.14, 1.5, 3.5, 4.9], "RPBE": [0.58, 1.38, -1.1, 1.4, 3.2], "bonds_at_the_saddle": "Al–C 2.93 Å", "log10_prefactor": 13.5}, {"step": "Al(C2H5)2* + Br* → Al(C2H5)2Br*", "times": "3", "note": "Its lowest proposed path had no saddle. Any further barrier is the height of a pose on that path over the lowest one.", "rev-vdW-DF2": [0.16, 0.16, 11.5, 11.8, 12.1], "r²SCAN+rVV10": [0.2, 0.2, 11.0, 11.5, 11.8], "optB88-vdW": [0.11, 0.11, 11.9, 12.2, 12.4], "RPBE": [0.19, 0.2, 10.8, 11.2, 11.5], "log10_prefactor": 13.2}, {"step": "Al(C2H5)2Br* → Al(C2H5)2Br(g)", "times": "3", "rev-vdW-DF2": [1.73, 1.73, -0.6, 2.5, 4.6], "r²SCAN+rVV10": [1.78, 1.78, -1.1, 2.1, 4.3], "optB88-vdW": [1.8, 1.8, -1.4, 1.9, 4.1], "RPBE": [0.52, 0.52, 12.3, 13.1, 13.1], "log10_prefactor": 17.7}, {"step": "ScBr2* → ScBr* + Br*", "rev-vdW-DF2": [0.84, 0.92, 2.7, 4.4, 5.6], "r²SCAN+rVV10": [0.9, 1.03, 1.6, 3.5, 4.8], "optB88-vdW": [0.88, 0.93, 2.6, 4.3, 5.5], "RPBE": [0.88, 0.94, 2.5, 4.3, 5.5], "bonds_at_the_saddle": "Sc–Br 4.42 Å", "log10_prefactor": 12.5}, {"step": "ScBr* → Sc* + Br*", "rev-vdW-DF2": [0.92, 1.0, 1.8, 3.7, 5.0], "r²SCAN+rVV10": [1.03, 1.15, 0.2, 2.4, 3.9], "optB88-vdW": [0.96, 1.01, 1.7, 3.5, 4.9], "RPBE": [1.0, 1.06, 1.2, 3.2, 4.5], "bonds_at_the_saddle": "Sc–Br 4.33 Å", "log10_prefactor": 12.5}, {"step": "Sc* → Sc(s)", "reaction_energy_eV": {"rev-vdW-DF2": -0.43, "r²SCAN+rVV10": -0.4, "optB88-vdW": -0.45, "RPBE": -0.41}}, {"step": "1/3 Sc(s) + Al* → 1/3 Al3Sc(s)", "times": "3", "reaction_energy_eV": {"rev-vdW-DF2": -0.69, "r²SCAN+rVV10": -0.7, "optB88-vdW": -0.63, "RPBE": -0.69}}, {"step": "ScBr2* + C2H5* → Sc(C2H5)Br2*", "times": "12", "rev-vdW-DF2": [-0.11, 0.42, 9.2, 9.9, 10.4], "r²SCAN+rVV10": [-0.07, 0.51, 8.2, 9.1, 9.8], "optB88-vdW": [-0.17, 0.41, 9.3, 10.0, 10.5], "RPBE": [-0.11, 0.47, 8.6, 9.4, 10.0], "bonds_at_the_saddle": "Sc–C 3.03 Å", "log10_prefactor": 13.6}, {"step": "Sc(C2H5)Br2* → Sc(C2H4)Br2* + H*", "times": "6", "rev-vdW-DF2": [0.08, 0.78, 6.0, 7.2, 8.1], "r²SCAN+rVV10": [0.06, 0.85, 5.3, 6.7, 7.7], "optB88-vdW": [0.09, 0.81, 5.7, 7.0, 7.9], "RPBE": [0.27, 0.8, 5.8, 7.1, 8.0], "bonds_at_the_saddle": "C–H 1.65 Å", "log10_prefactor": 14.1}, {"step": "Sc(C2H4)Br2* → ScBr2* + C2H4*", "times": "6", "rev-vdW-DF2": [0.03, 0.49, 8.8, 9.8, 10.5], "r²SCAN+rVV10": [-0.03, 0.57, 7.9, 9.1, 9.9], "optB88-vdW": [0.07, 0.46, 9.0, 10.0, 10.7], "RPBE": [0.01, 0.28, 11.0, 11.6, 12.1], "bonds_at_the_saddle": "Sc–C 3.36 Å", "log10_prefactor": 14.1}, {"step": "Sc(C2H5)Br2* + H* → ScBr2* + C2H6*", "times": "6", "note": "Its top is the highest of several saddles.", "rev-vdW-DF2": [0.02, 0.72, 5.5, 6.9, 7.8], "r²SCAN+rVV10": [0.06, 0.77, 5.0, 6.5, 7.5], "optB88-vdW": [0.05, 0.77, 5.0, 6.4, 7.5], "RPBE": [-0.35, 0.65, 6.3, 7.5, 8.4], "bonds_at_the_saddle": "Sc–C 2.32 Å, C–H 1.64 Å", "log10_prefactor": 13.2}, {"step": "C2H4* → C2H4(g)", "times": "6", "rev-vdW-DF2": [0.99, 0.99, 6.5, 8.3, 9.5], "r²SCAN+rVV10": [1.14, 1.14, 4.9, 6.9, 8.3], "optB88-vdW": [0.96, 0.96, 6.8, 8.5, 9.7], "RPBE": [0.26, 0.26, 13.0, 13.1, 13.1], "log10_prefactor": 17.0}, {"step": "C2H6* → C2H6(g)", "times": "6", "rev-vdW-DF2": [0.3, 0.3, 11.6, 12.0, 12.2], "r²SCAN+rVV10": [0.31, 0.31, 11.5, 11.9, 12.1], "optB88-vdW": [0.33, 0.33, 11.2, 11.7, 12.0], "RPBE": [-0.12, 0.0, 13.0, 13.1, 13.1], "log10_prefactor": 14.6}]}]}, "competing_reactions": {"fastest_steps_of_each_reactant_and_ligand": {"ScBr3*": [{"step": "ScBr3* → ScBr2* + Br*", "values": "as above"}, {"step": "ScBr3* + Al* → ScBr2* + AlBr*", "rev-vdW-DF2": [0.81, 0.95, 2.4, 4.2, 5.4], "r²SCAN+rVV10": [0.77, 0.95, 2.4, 4.1, 5.4], "optB88-vdW": [0.86, 0.98, 2.1, 3.9, 5.2], "RPBE": [0.48, 0.71, 4.9, 6.3, 7.2], "bonds_at_the_saddle": "Sc–Br 4.57 Å, Br–Al 2.36 Å", "log10_prefactor": 12.5}, {"step": "Al(C2H5)2* + ScBr3* → Al(C2H5)2Br* + ScBr2*", "rev-vdW-DF2": [0.81, 1.25, -0.8, 1.5, 3.1], "r²SCAN+rVV10": [0.88, 1.33, -1.6, 0.9, 2.6], "optB88-vdW": [0.81, 1.23, -0.5, 1.7, 3.3], "RPBE": [0.84, 1.31, -1.4, 1.0, 2.7], "bonds_at_the_saddle": "Sc–Br 3.95 Å, Al–Br 2.68 Å", "log10_prefactor": 12.5}, {"step": "ScBr3* → ScBr3(g)", "rev-vdW-DF2": [3.21, 3.21, -15.8, -10.0, -6.0], "r²SCAN+rVV10": [3.36, 3.36, -17.4, -11.3, -7.1], "optB88-vdW": [3.29, 3.29, -16.6, -10.7, -6.5], "RPBE": [1.97, 1.97, -2.6, 0.9, 3.3], "log10_prefactor": 18.3}], "Al(C2H5)3*": [{"step": "Al(C2H5)3* → Al(C2H5)2* + C2H5*", "values": "as above"}, {"step": "Al(C2H5)3* → Al(C2H5)3(g)", "rev-vdW-DF2": [1.43, 1.43, 3.5, 6.0, 7.8], "r²SCAN+rVV10": [1.47, 1.47, 3.1, 5.7, 7.5], "optB88-vdW": [2.8, 5.5, 7.3], "RPBE": [0.05, 0.05, 13.0, 13.1, 13.1], "log10_prefactor": 18.6}, {"step": "Al(C2H5)3* + ScBr3* → Al(C2H5)3Br* + ScBr2*", "note": "Its top is the highest of several saddles.", "rev-vdW-DF2": [1.12, -4.1, -1.4, 0.5], "r²SCAN+rVV10": [1.17, -4.0, -1.3, 0.6], "optB88-vdW": [1.08, 1.47, -3.9, -1.2, 0.7], "RPBE": [0.85, 1.41, -3.2, -0.7, 1.1], "bonds_at_the_saddle": "Sc–Br 3.92 Å, Al–Br 2.39 Å", "log10_prefactor": 11.7}], "C2H5*": [{"step": "C2H5* → C2H4* + H*", "rev-vdW-DF2": [0.0, 0.81, 6.4, 7.7, 8.7], "r²SCAN+rVV10": [-0.04, 0.92, 5.2, 6.7, 7.8], "optB88-vdW": [-0.01, 0.8, 6.5, 7.8, 8.7], "RPBE": [0.17, 0.78, 6.6, 7.9, 8.8], "bonds_at_the_saddle": "C–H 1.54 Å", "log10_prefactor": 14.8}, {"step": "C2H5* → CH3CH* + H*", "rev-vdW-DF2": [-0.35, 0.89, 4.8, 6.2, 7.3], "r²SCAN+rVV10": [-0.41, 0.94, 4.4, 5.9, 7.0], "optB88-vdW": [-0.37, 0.93, 4.5, 6.0, 7.0], "RPBE": [-0.22, 1.0, 3.7, 5.3, 6.5], "bonds_at_the_saddle": "C–H 1.61 Å", "log10_prefactor": 14.1}, {"step": "C2H5* → CH2* + CH3*", "rev-vdW-DF2": [-0.26, 1.8, -5.0, -1.8, 0.5], "r²SCAN+rVV10": [-0.33, 1.92, -6.3, -2.9, -0.4], "optB88-vdW": [-0.3, 1.76, -4.6, -1.5, 0.8], "RPBE": [-0.13, 1.81, -5.1, -1.8, 0.5], "bonds_at_the_saddle": "C–C 2.18 Å", "log10_prefactor": 14.1}]}, "the_precursor_alone": {"about": "One dose and purge of the precursor on the clean face at 400 °C, in rev-vdW-DF2's simulation.", "gases_given_off_less_taken_up_per_nm2": {"[ScBr3]2(g)": -1.1, "ScBr3(g)": -0.4, "AlBr(g)": 0.038}, "left_on_each_nm2": {"ScBr3*": 2.5, "Al*": 0.26}, "one_of_its_routes": "[ScBr3]2(g) → 2 ScBr3*", "steps": [{"step": "[ScBr3]2(g) → 2 ScBr3*", "values": "as above"}]}, "by_thermodynamics": {"about": "Each reactant's most favourable overall reaction by itself or with the film, whatever its rate, among the calculated solids and this network's gases, by rev-vdW-DF2's free energy at 300 °C.", "ScBr3": {"reaction": "[ScBr3]2(g) → 2 ScBr3(s)", "electronic energy, and free energy at 200, 300 and 400 °C with each gas at 1 bar, in eV": {"rev-vdW-DF2": [-2.66, -1.45, -1.22, -0.98], "r²SCAN+rVV10": [-3.05, -1.84, -1.6, -1.37], "optB88-vdW": [-3.05, -1.84, -1.6, -1.37], "RPBE": [-0.47, 0.73, 0.97, 1.2]}, "agreement": "The functionals disagree on the sign at 300 °C, where they differ by up to 2.57 eV, or 191% of its mean size."}, "Al(C2H5)3": {"reaction": "7/3 Al3Sc(s) + Al(C2H5)3(g) → 2 Al4C3(s) + 7/3 ScH2(s) + 31/6 H2(g)", "electronic energy, and free energy at 200, 300 and 400 °C with each gas at 1 bar, in eV": {"rev-vdW-DF2": [-1.56, -4.49, -4.79, -5.09], "r²SCAN+rVV10": [-1.94, -4.86, -5.16, -5.47], "optB88-vdW": [-2.59, -5.52, -5.81, -6.12], "RPBE": [1.66, -1.27, -1.56, -1.87]}, "agreement": "The functionals agree on the sign at 300 °C, where they differ by up to 4.25 eV, or 98% of its mean size."}}, "decomposition_in_the_gas": {"method": "Single points in Gaussian bases in our DFT code, on PBE0-D3(BJ) structures, for the single steps that a search with the learned potential OrbMol-v2 found likeliest. Saddles have transition-state theory's rates, and bonds that break without one a ceiling, from rejoining at every collision. The rates are for 10 Pa of the vapour in 100 Pa of N2, and are forward ones alone, so less is lost where the products rejoin. Surfaces, chains and routes of several steps aren't counted, and can be far faster. Against 5 measured rates of silanes' and aluminium alkyls' eliminations at high pressure, the rates were off by a mean factor of 18.1 in ωB97M-V, 19.8 in PBE0-D3(BJ) and 86.0 in r²SCAN-D4. As free-energy barriers, in ωB97M-V, 8 differences between them of over 0.2 eV (0.68 on average) were 29% off, and 100% had the right sign. So ωB97M-V missed our pass mark (tenfold, with differences under 50% off and 85% right in sign). No transition metal's rate was checked, nor the slowing at low pressure. These rates aren't in the simulation.", "ScBr3": {"fastest_at_400_°C": "ScBr3 → ScBr2 + Br", "doubts": ["Some of these results are doubtful; see the notes after them."], "log10 of the calculated channels' forward rate per second at 200, 300 and 400 °C": {"ωB97M-V": [-34.6, -25.2, -18.7], "PBE0-D3(BJ)": [-36.3, -26.6, -19.9], "r²SCAN-D4": [-37.4, -27.5, -20.7], "ωB97M(2)": [-37.2, -27.4, -20.6], "CCSD(T)": [-40.9, -30.4, -23.1]}, "notes_on_the_results": {"doubts": ["These are the rates of the route through single ScBr3 alone, and neither the vapour's rate nor a ceiling on it: at 300 °C it's mostly oligomers, which may decompose far faster by themselves.", "The splitting of Sc2Br6 isn't counted as decomposition. In ωB97M-V, under 0.1% of the formula units in 10 Pa are single ScBr3 at 100 °C, and 17.3% at 400 °C. The total lacks their reactions with each other, and the oligomers' own channels."]}}, "Al(C2H5)3": {"fastest_at_400_°C": "Al(C2H5)3 → AlH(C2H5)2 + C2H4", "log10 of the calculated channels' forward rate per second at 200, 300 and 400 °C": {"ωB97M-V": [-1.5, 1.0, 2.8], "PBE0-D3(BJ)": [-0.8, 1.6, 3.3], "r²SCAN-D4": [0.5, 2.6, 4.2], "ωB97M(2)": [-2.0, 0.6, 2.4], "CCSD(T)": [-1.8, 0.8, 2.6]}}}}, "simulated_growth": {"about": "Simulated every 25 °C. Growth is the metal's atoms a nm² in the last cycle, and counts from 0.15. It's unlimited, as in chemical vapour deposition, if it's over 30 or if a dose of the precursor by itself still deposits over a quarter as much after 200 to 1,900 s of it, on the shared steps, which lack any traps or routes that this cycle's add. That deposit may then still be changing, by tenfold or more. What one reactant deposits otherwise is named at about that share, and etching is a net loss of the metal. Such rates assume an endless supply of gas. Self-limited growth needn't be saturated, since the cycle may clear the residues that stop a reactant by itself. A window is where growth is self-limited, the metal's share of the deposit is within 9 at.% of the film's, the precursor doesn't go on depositing with its residues, and no foreign solid is named. One is named only if it's favoured at the end of every dose (in unlimited growth, of the precursor's), among the elements and the incomplete set of compounds, nearly all binary, that were calculated. The face also has to hold over one atom a nm² of each of its foreign elements, even if only in whole ligands, so a solid may be favoured within a window too. Of several, the one that gains most for each of its atoms is named, though another may be more stable. All four functionals put every checked deposition from a halide, a carbonyl or RuO4 too far uphill, by about half of its enthalpy's mean size, so a lack of growth, or etching, may be false even where they agree.", "doubt": "In rev-vdW-DF2 ScBr3's dose is over 10,000 times its vapour pressure at 50 to 325 °C, so it would probably just condense there. The model doesn't let it, so any growth there may be false. ", "rev-vdW-DF2": {"outcomes": {"50 °C": "no growth of Al3Sc, with solid C favoured", "75 °C": "no growth of Al3Sc, with solid Al4C3 favoured", "100 to 150 °C": "the cycles deposit an excess of the co-reactant's metal, with solid C favoured", "175 °C": "the cycles deposit an excess of the co-reactant's metal, off the film's composition, with solid C favoured", "200 to 300 °C": "no growth of Al3Sc, with solid C favoured", "325 °C": "no growth of Al3Sc, with solid C favoured; the co-reactant by itself, from the clean face, goes on depositing its own metal", "350 to 625 °C": "the cycles deposit an excess of the co-reactant's metal, with solid C favoured; the co-reactant by itself, from the clean face, goes on depositing its own metal", "650 °C": "the cycles deposit an excess of the co-reactant's metal, off the film's composition, with solid C favoured; the co-reactant by itself, from the clean face, goes on depositing its own metal"}, "°C": [100, 150, 200, 250, 300, 350, 400], "Sc in a cycle": [0, 0.12, 0, 0, 0, 0, 0], "Al in a cycle": [1.8, 65, 0, 0, 0.13, 1.3, 8.8], "Sc from the precursor alone": [0, 0, 0, 0, 0, 0, 0], "atoms from Al(C2H5)3 alone, in one dose after a long exposure of the clean face": [0.011, 0, 0, 0, 0.13, 1.2, 8.6], "still_changing_in_the_last_cycle": "75 and 300 °C", "earlier_cycles_that_did_grow_where_the_last_doesn't,_if_ten_or_more": {"200 °C": 12}, "at_75_°C_where_the_cycles_give_no_growth": {"left_on_each_nm2": {"Al*": 14, "Al(C2H5)*": 4.6, "ScBr3*": 2.5, "H*": 1.6}, "most_limiting_step": "ScBr* → Sc* + Br*, in the dose and purge of Al(C2H5)3. Its barrier on the bare face is 1.00 eV. Made ten times faster both ways, it raises the growth a few cycles later from 8.4e-07 to 2.2e-06, the most of 32 tried that pile up no residue. Over the last 20 of 200 more cycles the mean growth is 3.6e-06 with that haste, and 1.7e-06 without. It makes a bare adatom, which real growth may not need."}}, "r²SCAN+rVV10": {"outcomes": {"50 °C": "no growth of Al3Sc, with solid Sc4C3 favoured", "75 to 125 °C": "no growth of Al3Sc, with solid C favoured", "150 to 200 °C": "the cycles deposit an excess of the co-reactant's metal, with solid C favoured", "225 to 350 °C": "no growth of Al3Sc, with solid C favoured", "375 °C": "no growth of Al3Sc, with solid C favoured; the co-reactant by itself, from the clean face, goes on depositing its own metal", "400 to 575 °C": "the cycles deposit an excess of the co-reactant's metal, with solid C favoured; the co-reactant by itself, from the clean face, goes on depositing its own metal", "600 to 650 °C": "the cycles deposit an excess of the co-reactant's metal, off the film's composition, with solid C favoured; the co-reactant by itself, from the clean face, goes on depositing its own metal"}, "°C": [100, 150, 200, 250, 300, 350, 400], "Sc in a cycle": [0, 0, 0.035, 0, 0, 0, 0], "Al in a cycle": [0, 1.1, 27, 0.0054, 0.013, 0.12, 1.2], "Sc from the precursor alone": [0, 0, 0, 0, 0, 0, 0], "atoms from Al(C2H5)3 alone, in one dose after a long exposure of the clean face": [0, 0, 0, 0, 0, 0.11, 1.2], "earlier_cycles_that_did_grow_where_the_last_doesn't,_if_ten_or_more": {"225 °C": 24}, "at_375_°C_where_the_cycles_give_no_growth": {"left_on_each_nm2": {"Al*": 14, "C2*": 6.0, "Al(C2H5)*": 3.5, "C*": 1.6}, "most_limiting_step": "C2H5* → C2H4* + H*, in the dose and purge of Al(C2H5)3. Its barrier on the bare face is 0.92 eV. Made ten times faster both ways, it raises the growth a few cycles later from 3.1e-05 to 0.00029, the most of 30 tried that pile up no residue. Over the last 20 of 200 more cycles the mean growth is 0.00029 with that haste, and 3.1e-05 without."}}, "optB88-vdW": {"outcomes": {"50 to 75 °C": "no growth of Al3Sc, with solid Al4C3 favoured", "100 to 125 °C": "the cycles deposit an excess of the co-reactant's metal, with solid Al4C3 favoured", "150 °C": "the cycles deposit an excess of the co-reactant's metal", "175 to 200 °C": "the cycles deposit an excess of the co-reactant's metal, off the film's composition, with solid C favoured", "225 to 300 °C": "no growth of Al3Sc, with solid C favoured", "325 °C": "no growth of Al3Sc, with solid C favoured; the co-reactant by itself, from the clean face, goes on depositing its own metal", "350 to 525 °C": "the cycles deposit an excess of the co-reactant's metal, with solid C favoured; the co-reactant by itself, from the clean face, goes on depositing its own metal", "550 to 650 °C": "the cycles deposit an excess of the co-reactant's metal, off the film's composition, with solid C favoured; the co-reactant by itself, from the clean face, goes on depositing its own metal"}, "°C": [100, 150, 200, 250, 300, 350, 400], "Sc in a cycle": [0, 0.093, 0.53, 0, 0, 0, 0], "Al in a cycle": [1.2, 62, 1400, 0, 0.1, 1.1, 7.6], "Sc from the precursor alone": [0, 0, 0, 0, 0, 0, 0], "atoms from Al(C2H5)3 alone, in one dose after a long exposure of the clean face": [0.021, 0, 0, 0, 0.018, 1.0, 7.4], "still_changing_in_the_last_cycle": "75 °C", "at_75_°C_where_the_cycles_give_no_growth": {"left_on_each_nm2": {"Al*": 14, "Al(C2H5)*": 4.6, "ScBr3*": 2.6, "H*": 2.3}, "most_limiting_step": "ScBr2* → ScBr* + Br*, in the dose and purge of Al(C2H5)3. Its barrier on the bare face is 0.93 eV. Made ten times faster both ways, it raises the growth a few cycles later from 2.7e-07 to 6e-07, the most of 31 tried that pile up no residue. Over the last 20 of 200 more cycles the mean growth is 1.2e-06 with that haste, and 4.5e-07 without."}}, "RPBE": {"outcomes": {"50 to 425 °C": "no growth of Al3Sc", "450 to 650 °C": "no growth of Al3Sc; the co-reactant by itself, from the clean face, goes on depositing its own metal"}, "°C": [100, 150, 200, 250, 300, 350, 400], "Sc in a cycle": [0, 0, 0.0076, 0.013, 0.0093, 0.017, 0.024], "Al in a cycle": [0, 0, 0, 0, 0.028, 0.038, 0.05], "Sc from the precursor alone": [0, 0, 0, 0, 0, 0, 0], "at_400_°C_where_the_cycles_give_no_growth": {"left_on_each_nm2": {"C*": 0.27, "Al*": 0.14}, "most_limiting_step": "Al(C2H5)3* → Al(C2H5)2* + C2H5*, in the dose and purge of Al(C2H5)3. Its barrier on the bare face is 0.24 eV. Made ten times faster both ways, it raises the growth a few cycles later from 0.024 to 0.21, the most of 12 tried that pile up no residue. Over the last 20 of 200 more cycles the mean growth is 0.22 with that haste, and 0.024 without."}}, "rev-vdW-DF2, if every adsorbate crowds every other": {"50 to 175 °C": "no growth of Al3Sc", "200 °C": "self-limited growth, off the film's composition", "225 °C": "the cycles deposit an excess of the co-reactant's metal, off the film's composition", "250 to 275 °C": "growth, off the film's composition, with solid C favoured; the co-reactant by itself, from the clean face, goes on depositing its own metal", "300 to 375 °C": "the cycles deposit an excess of the co-reactant's metal, with solid C favoured; the co-reactant by itself, from the clean face, goes on depositing its own metal", "400 to 500 °C": "growth, off the film's composition, with solid C favoured; the co-reactant by itself, from the clean face, goes on depositing its own metal", "525 to 650 °C": "growth, off the film's composition, with solid C favoured; a dose converts or removes nearly all of the main solid within reach, so the amounts may depend on that assumed depth; the co-reactant by itself, from the clean face, goes on depositing its own metal"}, "rev-vdW-DF2, if a metal atom can join or leave the film with one halogen, as at a kink": {"50 °C": "no growth of Al3Sc, with solid C favoured", "75 °C": "no growth of Al3Sc, with solid Al4C3 favoured", "100 to 150 °C": "the cycles deposit an excess of the co-reactant's metal, with solid C favoured", "175 to 300 °C": "no growth of Al3Sc, with solid C favoured", "325 °C": "no growth of Al3Sc, with solid C favoured; the co-reactant by itself, from the clean face, goes on depositing its own metal", "350 to 625 °C": "the cycles deposit an excess of the co-reactant's metal, with solid C favoured; the co-reactant by itself, from the clean face, goes on depositing its own metal", "650 °C": "the cycles deposit an excess of the co-reactant's metal, off the film's composition, with solid C favoured; the co-reactant by itself, from the clean face, goes on depositing its own metal"}}, "one_simulated_cycle": {"about": "Cycle 100 of rev-vdW-DF2's simulation at 175 °C, on each nm². Only the largest amounts are given.", "doses": [{"dose": "ScBr3", "gases_given_off_less_taken_up": {"H2(g)": 1.0, "[ScBr3]2(g)": -0.2, "C2H2(g)": 0.011}, "left_after_its_purge": {"Al*": 14, "C2H2*": 1.4, "ScBr3*": 1.4, "C2*": 1.4, "ScBr2*": 0.18, "H*": 0.11}, "change_in_solids": {"Al(s)": -0.054}}, {"dose": "Al(C2H5)3", "gases_given_off_less_taken_up": {"C2H4(g)": 950, "H2(g)": 460, "Al(C2H5)3(g)": -330, "C2H6(g)": 40, "Al(C2H5)2Br(g)": 0.94, "[ScBr3]2(g)": 0.04, "ScBr3(g)": 0.0081}, "left_after_its_purge": {"Al*": 14, "CH2*": 1.4, "C2H2*": 1.1, "C2*": 1.0, "ScBr3*": 0.93, "ScBr2*": 0.23}, "change_in_solids": {"Al(s)": 330, "Al3Sc(s)": 0.29}}], "atoms_still_piling_up_in_each_cycle": {"C": 0.0088}}, "simulated_window_up_to_400_°C": {"rev-vdW-DF2": "none", "r²SCAN+rVV10": "none", "optB88-vdW": "none", "RPBE": "none", "agreement": "No functional has one.", "rev-vdW-DF2, if every adsorbate crowds every other": "none", "rev-vdW-DF2, if a metal atom can join or leave the film with one halogen, as at a kink": "none"}}